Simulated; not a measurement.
{"film": "amorphous In–Ga oxide (In:Ga = 1:1)", "defect": "one added H", "method": "Plane-wave PAW DFT in VASP 6.6.1, with the potentials In_d, Ga_d_GW, Zn, O and H, at 450 eV, in a periodic amorphous cell of about 72 metal atoms, made self-consistent at the one k-point (¼, ¼, ¼). Each run begins with a rough one in PBEsol, which in a charged cell gives a BRMIX warning, as it starts from neutral atoms. Every run is a single point at a structure that r²SCAN relaxed in our DFT code, in a cell that a learned potential had quenched. A defect's structure is a minimum from a search about one site. It needn't be the lowest there, nor its charge the stable one. The cell has one defect for about 100 O, and a uniform background cancels any charge. Its O are matched to the perfect film's by the least movement, which also names any vacant site, and a distance from the defect is from the nearest of that site and its H. r²SCAN and LAK are meta-GGAs, and HSE06 is a screened hybrid. A quadrupole coupling, as NMR sees it, is C_Q = eQV_zz/h, where V_zz is the largest principal value in size of the electric field gradient at the nucleus, with the atoms at rest and no spin. η is that tensor's asymmetry, from 0 to 1, and near 1 the sign of C_Q means little. Q is 2.85783 for ²H, −25.58 for ¹⁷O, 772 for ¹¹⁵In, 107 for ⁷¹Ga and 122 for ⁶⁷Zn, in mb (Pyykkö, Mol. Phys. 116, 1328, 2018), the last good to 8%. The cores are frozen, so their polarisation is left out. The atoms described are any H, any hydroxyl's O, the nearest metal to any H on metal and, where electrons are trapped, the nearby metal or pair of metals whose spheres gain most s electrons in r²SCAN. Beside an H, those must also match the metals that hold the electrons in our DFT code. If that leaves no O or no metal, the most changed one is added, which is that within 4 Å whose 1s level the defect moves most, up or down. In, Ga and Zn count as bonded to O within 2.65, 2.35 and 2.5 Å, and to H within 2.45, 2.2 and 2.25, and H to O within 1.3.", "film's_making": "The film is modelled by 8 cubic, periodic and stoichiometric cells of 180 atoms, with no surface and no hydrogen of their own. A learned potential cooled each from a melt, at 10 K/ps from 1,900 to 700 K, at no pressure. r²SCAN relaxed the cells to zero pressure, though a cube keeps a shear stress of about 1 GPa, and aged them: it put a vacancy (neutral, and +2) or a proton at each O, or a hydride beside each metal atom, relaxed, undid that and relaxed again, and kept any form that was over 0.04 eV lower with no O–O or metal–metal bond. A wider search can still find lower ones. A sputtered or ALD film isn't made so, and its structure may differ.", "known_errors": "Against PySCF's r²SCAN with all electrons in 11 small molecules, the gradients at In, Ga and Zn were on average 10 to 12% too small with the usual potentials, and 2 to 4% with semicore ones, which free the next s and p shells. With either they were about 4% too small at O, and 3% too large at H. In four cells of amorphous InGaZnO₄, semicore potentials raised In's by 10%, Ga's by 9% and Zn's by 4%. No value here is corrected for that. In five defects' cells with the usual potentials, a cutoff of 600 eV or four k-points moved an element's in r²SCAN by under 1% on average. No larger cell was tried, and no second code has repeated a film.", "lab_check": "Against seven measured couplings of Zn, Ga and O in crystalline oxides and hydroxides, r²SCAN's median miss was 20%, which misses our bar of 15%, LAK's 20% and HSE06's 18%. r²SCAN's were 20 to 26% too small at three Ga, 43% at the one Zn, and up to 17% too large at three O. With semicore potentials, which we tried afterwards, its median miss was 18%. We found none at In or H, or in a film.", "series": "Quadrupole couplings: added H atoms in amorphous In–Ga oxide (In:Ga = 1:1)", "cell": {"name": "cell 4, site 91", "atoms_with_no_defect": "In36 Ga36 O108", "side_Å": 13.31, "film's_density_g/cm³": 6.02}, "charge": "+1", "hydrogen_is": "a hydroxyl", "atoms_within_4_Å_of_the_defect_or_described_below,_by_their_numbers_in_this_cell,_xyz_in_Å": "H 180: 0.00 0.00 0.00; O 166: 0.31 0.87 -0.32; O 104: -0.94 -1.92 -0.15; O 79: 0.07 -0.15 2.21; In 17: 2.38 0.54 -0.94; In 1: 0.88 1.81 1.79; In 21: -0.60 1.40 -2.28; O 116: 2.06 -1.58 -1.19; In 22: -2.07 0.01 2.21; Ga 54: -1.49 -1.84 -1.90; O 154: 2.81 0.78 1.10; O 80: -1.81 -0.24 -2.67; Ga 64: 1.25 -1.52 2.60; O 91: 1.28 0.52 -3.06; In 5: 0.73 -3.28 -0.34; O 178: -3.35 0.39 0.61; O 155: -2.04 2.51 -1.11; O 152: 2.05 -2.63 1.35; O 159: -1.25 1.96 2.77; O 137: 0.10 -2.71 -2.56; O 119: 0.38 3.30 -1.96; O 164: -0.10 3.74 1.06", "about_this_form": ["The film doesn't go back once this defect is undone, so its changes include a lasting rearrangement."], "nuclei": [{"nucleus": "²H of atom 180", "is": "a hydroxyl's H", "neighbours_(and_how_many_O_each_metal_has)": "nearest O at 0.980 and 2.14 Å; its O has In at 2.18 Å (6 O), In at 2.22 Å (6 O), In at 2.38 Å (7 O)", "C_Q_MHz": {"r²SCAN": 0.254, "LAK": 0.253, "HSE06": 0.255}, "η": {"r²SCAN": 0.0, "LAK": 0.0, "HSE06": 0.01}}, {"nucleus": "¹⁷O of atom 166", "is": "a hydroxyl's O", "neighbours_(and_how_many_O_each_metal_has)": "In at 2.18 Å (6 O), In at 2.22 Å (6 O), In at 2.38 Å (7 O); H at 0.980 Å", "from_the_defect_Å": 0.98, "in_the_perfect_film": "In at 2.18 Å (6 O), In at 2.21 Å (6 O), In at 2.28 Å (7 O), In at 2.30 Å (6 O)", "moved_from_there_Å": 0.19, "in_the_perfect_film_in_r²SCAN": {"C_Q_MHz": 4.45, "η": 0.26}, "C_Q_MHz": {"r²SCAN": -5.42, "LAK": -5.72, "HSE06": -5.38}, "η": {"r²SCAN": 0.25, "LAK": 0.21, "HSE06": 0.27}}, {"nucleus": "¹¹⁵In of atom 22", "is": "the most changed metal within 4 Å", "neighbours": "O at 2.09, 2.14, 2.14, 2.19 and 2.28 Å; nearest metal In at 3.03 Å", "from_the_defect_Å": 3.03, "in_the_perfect_film": "O at 2.08, 2.10, 2.21, 2.27, 2.30 and 2.42 Å; nearest metal In at 3.09 Å", "moved_from_there_Å": 1.29, "in_the_perfect_film_in_r²SCAN": {"C_Q_MHz": -269, "η": 0.15}, "C_Q_MHz": {"r²SCAN": 258, "LAK": 253, "HSE06": 273}, "η": {"r²SCAN": 0.58, "LAK": 0.57, "HSE06": 0.58}}], "other_atoms_within_4_Å": {"columns": "the atom (and its neighbours), its distance from the defect in Å, C_Q in MHz in the perfect film in r²SCAN, the same here in r²SCAN, LAK and HSE06, and η here in r²SCAN", "rows": ["O 104 (In2Ga, was In3Ga) 2.14 2.13 -1.70 -1.64 -1.73 0.64", "O 79 (In2Ga, was In3Ga) 2.21 -2.48 4.15 3.89 4.35 0.68", "In 17 (6 O) 2.61 56 -97 -96 -102 0.67", "In 1 (7 O) 2.69 -187 -198 -197 -208 0.71", "In 21 (6 O) 2.74 -166 -179 -179 -189 0.56", "O 116 (In4) 2.85 -2.20 -2.19 -2.05 -2.33 0.92", "Ga 54 (4 O) 3.03 22.6 25.5 25.9 26.4 0.13", "O 154 (In3Ga) 3.12 -2.46 -1.94 -1.87 -2.00 0.62", "O 80 (In2Ga) 3.23 5.54 5.56 5.10 5.83 0.21", "Ga 64 (4 O) 3.26 12.8 12.1 11.9 12.5 0.45", "O 91 (In3Ga) 3.36 3.66 3.30 3.13 3.43 0.43", "In 5 (7 O) 3.38 108 168 166 177 0.67", "O 178 (InGa2) 3.42 6.42 6.57 6.13 6.80 0.16", "O 155 (InGa2) 3.42 4.04 4.44 4.11 4.65 0.29", "O 152 (In3Ga) 3.60 -3.02 -3.26 -3.09 -3.39 0.55", "O 159 (In4) 3.61 1.82 2.67 2.51 2.76 0.69", "O 137 (In2Ga2) 3.73 2.62 2.66 2.50 2.73 0.55", "O 119 (In2Ga2) 3.86 -2.09 -2.13 -2.08 -2.16 0.30", "O 164 (In3Ga) 3.89 2.96 2.43 2.31 2.50 0.84"]}, "run_times": ["r²SCAN ground state, with core levels and field gradients, in VASP, 2 runs (180 to 181 atoms): 604 to 800 s each on 16 vCPUs (AMD EPYC).", "LAK ground state, with core levels and field gradients, in VASP (181 atoms): 1,155 s on 16 vCPUs (AMD EPYC).", "HSE06 ground state, with core levels and field gradients, in VASP (181 atoms): 3,459 s on 16 vCPUs (AMD EPYC)."]}